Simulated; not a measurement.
{"subject": "A step of wet etching: the Ga–Sb bond of GaCl₂(H₂O)–SbH₂, attacked in water by HCl, with 3 further water molecules", "context": "The cluster is a free molecule that stands for one site of GaSb, with no lattice to hold it. A metal starts with at most four neighbours here, fewer than it has in many solids, and so may react far more easily than its film. Its levels include its uptake of water, which is taken to be fast, so they aren't like for like with a nonmetal's. It can take up only the case's own few waters, which it shares with any second metal, so it may still have too few. The etchant is met in hydrochloric acid and the SC-2 clean. Clusters and etchants are crossed systematically, so this needn't be a workable etch, and one step's rate isn't a film's etch rate.", "cluster_smiles": "[OH2]->[Ga:1]([Cl])([Cl])[SbH2:2]", "etchant_smiles": "[ClH:3]", "numbered_atoms": "1 is the centre, 2 leaves it, and 3 or an atom like it attacks. Protons on N, O, S and halogens are free to move, so the names are of the starting forms.", "total_charge": 0, "method": {"search": "A learned potential (OrbMol-v2), with a correction for the solvent that we fitted to DFT, searched at random for the complexes, intermediates and saddles, with protons passing directly or by way of the other molecules. It kept only paths on which the named etchant breaks the named bond, though a water may bind the centre too, and which leave the cluster's other bonds whole. So an attack by another of the molecules, on another bond or on a capping group may be faster. Most of that search ran on a quicker network that we taught to copy the potential, which then refined the lowest. A second search tried more of the waters on each metal, and other ways of sharing them and their protons, at the minima and saddles of the likelier paths, and a third did so again at those that then seemed to decide the barrier. DFT converged those that seemed clearly lower, and ωB97M-V chose among them. B3LYP-D4 binds each of a metal's ligands about 10 kJ/mol more weakly than ωB97M-V. That, and its liking for H₃O⁺, were then allowed for in choosing those forms, the paths and the side wells. All structures are closed shells, so no path by way of radicals, or of the solid's own electrons and holes, was searched.", "structures_and_vibrations": "B3LYP-D4 in PySCF, in a C-PCM continuum of water with SMD's radii (but at least 2 Å for metals), then converged the lowest candidates, followed each saddle downhill to both its ends by relaxations in short steps, and gave the vibrations, by differences of its forces. Its basis is def2-SVP on H to F, and def2-TZVP on heavier atoms without the main groups' f functions, with diffuse functions on N, chalcogens and halogens. Every structure, vibration and energy here is from DFT or beyond. ", "energies": "Final energies are single points by PySCF, in the def2-TZVPD basis with density fitting, in SMD's continuum of water at 25 °C, with SMD18's radii for Br and I and at least 2 Å for each metal. Elements past Kr have def2's scalar-relativistic core potentials, and there is no other relativity, no spin–orbit coupling and no counterpoise correction. The second continuum is C-PCM, with 1.2 times the van der Waals radii (1.32 Å for H, and at least 2.4 Å for metals) and no surface tensions. The values in a vacuum are on the same structures. There most ions with two or more negative charges don't bind their last electrons, which only the basis holds in. CCSD(T) is a composite estimate of its basis limit in a vacuum, with ωB97M-V's solvation energy added: Hartree–Fock in quadruple zeta, MP2's correlation extrapolated from triple and quadruple zeta (both by PySCF), and Psi4's DLPNO-CCSD(T) less its local MP2 in triple zeta, with its normal cut-offs, but for a tight one on pairs and looser ones on triples. The bases are jun-cc-pV(n+d)Z for H, B to F and Al to Cl, cc-pwCVnZ for the d block, and aug-cc-pwCVnZ less its highest diffuse shell for the heavier p block, with core potentials from Cu on. The d block's outer cores and the heavier p block's d shells are correlated, and other cores are frozen. On 14 small reactions of ours, the local approximation was 0.014 eV (0.6% of their mean size) from canonical CCSD(T) on average, and at most 0.04 eV (3%), and bound every complex a little too weakly.", "charges_and_bond_orders": "Charges, Wiberg's bond orders (both in intrinsic atomic orbitals) and frontier levels are ωB97M-V's in SMD. Atoms are numbered by their lines in that point's own structure, and angles are in degrees.", "free_energies": "A free energy adds to each method's energy the zero-point and thermal terms of a rigid rotor and harmonic oscillator, with Grimme's free-rotor entropy for soft modes, at 1 mol/L. Each state is the lowest arrangement that was found for it, with no symmetry number or entropy of conformers, so values are for one bond. Changes of conformer and of hydrogen bonds, the moves of protons away from an intermediate's centre or within the reactants' and products' complexes, and a metal's uptake of water are all taken to be fast.", "barriers_and_rates": "The barrier is the largest rise in free energy along the path, from the separate reactants, their complex, or any intermediate that is reached before that rise's top. B3LYP-D4, with estimated thermal terms, judges which minima off the path are so reached. But where such a minimum seemed deep enough to raise the barrier, and its way in lay within about 30 kJ/mol of that top, ωB97M-V at 25 °C settles it for all methods. Every method's barrier is along the path that is lowest by ωB97M-V, which needn't be its own lowest. Rates are Eyring's, with no tunnelling or recrossing. The continuum is that of pure water at 25 °C at every temperature, which is a rough stand-in for a hot or concentrated bath, and its own entropy is counted in the energy. Bringing molecules together costs a gas's entropy here, so a barrier from the separate reactants probably grows too fast with temperature, by roughly 15 kJ/mol in 100 K, and these rates give no reliable activation energy."}, "known_errors": "These calculations missed their check against measurements, in every method. On 31 measured rates of molecules in water, ωB97M-V's barriers are 13 kJ/mol (17%) off on average, which is over a hundredfold in rate. It orders 49 of 53 clearly different pairs of molecules' rates rightly, but its differences are about as far off as the measured ones are large. Against 19 etch rates of Si, Ge and their compounds, each taken as one site's barrier, it's 27 kJ/mol (30%) off, and orders only 16 of 21 clear pairs rightly, so it doesn't predict selectivities. Its 22 activation energies are 30 kJ/mol (51%) too low on average. No molecule tested an oxidation, fluoride's attack on Si, or any bond of Si or Ge but Si–O, and nothing tested HfO₂, ZrO₂, a low-k film or any III–V compound but AlN. For metals, ωB97M-V's barriers are 15 kJ/mol (29%) too low on average for eight exchanges on dissolved Al and Ga. Against nine etch rates of metals' oxides they are 44 (54%) too low, and order only 8 of 14 clear pairs rightly. In our own tests, three new searches in place of the one, with an earlier and less thorough way of following them up, moved 102 barriers by 4 kJ/mol (6%) on average, 13 of them by over 10, and by at most 26. Converging and vibrating the structures again in a triple-zeta basis on every atom moved 21 smaller cases' barriers by 1.2 kJ/mol (1.4%) on average, and by at most 4. The forces leave out the grid's response. Adding it, on a finer grid, moved 34 structures' free energies by 0.3 kJ/mol on average (0.4% of a typical barrier), and by at most 3.", "separate_reactants": {"about": "The zero of every level is the cluster alone at 1 mol/L, and the etchant together with its waters at 1 mol/L, each in the continuum. That leaves out the coming together of Cl⁻ and H₃O⁺ from a dilute bath, whose free energy is +22 kJ/mol by ωB97M-V at 1 mol/L, from three waters round each. Its metal has taken up no more water there, so the other levels include any that it then binds.", "cluster": {"centre": "Ga2", "centre's_charge": 0.66, "centre's_neighbours": [{"atoms": "Ga2–Sb5", "group": "SbH₂, which leaves", "length_ang": 2.623, "bond_order": 1.0, "charge": 0.21}, {"atoms": "Ga2–O1", "group": "OH₂", "length_ang": 2.065, "bond_order": 0.36, "charge": -0.68, "hydrogen_bonds_accepted": 0, "angle_from_the_leaving_atom": 108}, {"atoms": "Ga2–Cl3", "group": "Cl", "length_ang": 2.251, "bond_order": 0.79, "charge": -0.45, "hydrogen_bonds_accepted": 0, "angle_from_the_leaving_atom": 119}, {"atoms": "Ga2–Cl4", "group": "Cl", "length_ang": 2.245, "bond_order": 0.8, "charge": -0.45, "hydrogen_bonds_accepted": 0, "angle_from_the_leaving_atom": 121}], "highest_filled_eV": -8.748, "lowest_empty_eV": 0.422}, "etchant_with_its_waters": {"molecules": "Cl⁻ + H₃O⁺ + 2 H₂O", "highest_filled_eV": -9.665}}, "mechanism": "binding first: the metal takes a new group, beside its waters or in place of one, and the bond breaks afterwards", "lowest_path_found": [{"point": "the reactants' complex", "molecules": "GaSbH₄OCl₂ + Cl⁻ + H₃O⁺ + 2 H₂O", "free_energy_at_25_C_kJ_per_mol": {"ωB97M-V": 8.1, "PBE0-D3(BJ)": 3.9, "r²SCAN-D4": 6.8, "LC-ωPBE-D3(BJ)": 5.9, "ωB97M-V in C-PCM": 10.9}, "energy_without_thermal_terms_by_ωB97M-V_kJ_per_mol": -50.9, "centre": "Ga2", "centre's_charge": 0.65, "centre's_neighbours": [{"atoms": "Ga2–Sb5", "group": "SbH₂, which leaves", "length_ang": 2.623, "bond_order": 1.0, "charge": 0.19}, {"atoms": "Ga2–O1", "group": "OH₂", "length_ang": 2.005, "bond_order": 0.41, "charge": -0.7, "hydrogen_bonds_accepted": 0, "angle_from_the_leaving_atom": 110}, {"atoms": "Ga2–Cl3", "group": "Cl", "length_ang": 2.282, "bond_order": 0.74, "charge": -0.44, "hydrogen_bonds_accepted": 1, "angle_from_the_leaving_atom": 116}, {"atoms": "Ga2–Cl4", "group": "Cl", "length_ang": 2.248, "bond_order": 0.8, "charge": -0.44, "hydrogen_bonds_accepted": 0, "angle_from_the_leaving_atom": 123}]}, {"point": "saddle 1", "what": "Between the two ends of its descents, Ga2–Cl6 forms and Ga2–O1 breaks.", "unstable_mode_per_cm": "42i", "that_mode_mostly_changes": ["Ga2–Cl6"], "free_energy_at_25_C_kJ_per_mol": {"ωB97M-V": 37.1, "PBE0-D3(BJ)": 38.8, "r²SCAN-D4": 39.4, "LC-ωPBE-D3(BJ)": 38.7, "ωB97M-V in C-PCM": 31.4}, "energy_without_thermal_terms_by_ωB97M-V_kJ_per_mol": -14.3, "centre": "Ga2", "centre's_charge": 0.56, "centre's_neighbours": [{"atoms": "Ga2–Sb5", "group": "SbH₂, which leaves", "length_ang": 2.627, "bond_order": 0.99, "charge": 0.2}, {"atoms": "Ga2–O1", "group": "OH₂", "length_ang": 2.145, "bond_order": 0.32, "charge": -0.71, "hydrogen_bonds_accepted": 0, "angle_from_the_leaving_atom": 98}, {"atoms": "Ga2–Cl3", "group": "Cl", "length_ang": 2.28, "bond_order": 0.73, "charge": -0.43, "hydrogen_bonds_accepted": 1, "angle_from_the_leaving_atom": 129}, {"atoms": "Ga2–Cl4", "group": "Cl", "length_ang": 2.269, "bond_order": 0.76, "charge": -0.45, "hydrogen_bonds_accepted": 0, "angle_from_the_leaving_atom": 123}, {"atoms": "Ga2–Cl6", "group": "Cl", "length_ang": 2.902, "bond_order": 0.27, "charge": -0.63, "hydrogen_bonds_accepted": 1, "angle_from_the_leaving_atom": 83}]}, {"point": "intermediate 1", "what": "an intermediate with the bond whole, and a new group other than water on the metal", "molecules": "GaSbH₂Cl₃⁻ + H₃O⁺ + 3 H₂O", "free_energy_at_25_C_kJ_per_mol": {"ωB97M-V": -12.1, "PBE0-D3(BJ)": -18.3, "r²SCAN-D4": -13.4, "LC-ωPBE-D3(BJ)": -14.7, "ωB97M-V in C-PCM": -16.0}, "energy_without_thermal_terms_by_ωB97M-V_kJ_per_mol": -65.6, "centre": "Ga2", "centre's_charge": 0.5, "centre's_neighbours": [{"atoms": "Ga2–Sb5", "group": "SbH₂, which leaves", "length_ang": 2.635, "bond_order": 0.98, "charge": 0.2}, {"atoms": "Ga2–Cl3", "group": "Cl", "length_ang": 2.29, "bond_order": 0.71, "charge": -0.45, "hydrogen_bonds_accepted": 1, "angle_from_the_leaving_atom": 114}, {"atoms": "Ga2–Cl4", "group": "Cl", "length_ang": 2.29, "bond_order": 0.72, "charge": -0.45, "hydrogen_bonds_accepted": 1, "angle_from_the_leaving_atom": 114}, {"atoms": "Ga2–Cl6", "group": "Cl", "length_ang": 2.291, "bond_order": 0.71, "charge": -0.45, "hydrogen_bonds_accepted": 1, "angle_from_the_leaving_atom": 117}]}, {"point": "saddle 2", "what": "Between the two ends of its descents, H10 moves from O1 to Sb5.", "unstable_mode_per_cm": "507i", "that_mode_mostly_changes": ["O1–H10", "Sb5–H10"], "free_energy_at_25_C_kJ_per_mol": {"ωB97M-V": 58.3, "PBE0-D3(BJ)": 48.7, "r²SCAN-D4": 54.5, "LC-ωPBE-D3(BJ)": 40.1, "ωB97M-V in C-PCM": 66.3}, "energy_without_thermal_terms_by_ωB97M-V_kJ_per_mol": 16.2, "centre": "Ga2", "centre's_charge": 0.59, "centre's_neighbours": [{"atoms": "Ga2–Sb5", "group": "SbH₃, which leaves", "length_ang": 2.627, "bond_order": 0.85, "charge": 0.54}, {"atoms": "Ga2–Cl3", "group": "Cl", "length_ang": 2.255, "bond_order": 0.75, "charge": -0.43, "hydrogen_bonds_accepted": 1, "angle_from_the_leaving_atom": 110}, {"atoms": "Ga2–Cl4", "group": "Cl", "length_ang": 2.23, "bond_order": 0.81, "charge": -0.43, "hydrogen_bonds_accepted": 0, "angle_from_the_leaving_atom": 114}, {"atoms": "Ga2–Cl6", "group": "Cl", "length_ang": 2.25, "bond_order": 0.76, "charge": -0.43, "hydrogen_bonds_accepted": 1, "angle_from_the_leaving_atom": 111}], "other_changing_bonds": [{"atoms": "O1–H10", "length_ang": 1.508, "bond_order": 0.2}, {"atoms": "Sb5–H10", "length_ang": 1.795, "bond_order": 0.76}], "other_imaginary_modes_counted_as_real_per_cm": ["10i"]}, {"point": "intermediate 2", "what": "an intermediate with the bond whole, and a new group other than water on the metal", "molecules": "GaSbH₃Cl₃ + 4 H₂O", "free_energy_at_25_C_kJ_per_mol": {"ωB97M-V": 26.0, "PBE0-D3(BJ)": 29.3, "r²SCAN-D4": 37.2, "LC-ωPBE-D3(BJ)": 7.3, "ωB97M-V in C-PCM": 46.7}, "energy_without_thermal_terms_by_ωB97M-V_kJ_per_mol": -15.9, "centre": "Ga2", "centre's_charge": 0.62, "centre's_neighbours": [{"atoms": "Ga2–Sb5", "group": "SbH₃, which leaves", "length_ang": 2.655, "bond_order": 0.79, "charge": 0.75}, {"atoms": "Ga2–Cl3", "group": "Cl", "length_ang": 2.229, "bond_order": 0.79, "charge": -0.41, "hydrogen_bonds_accepted": 1, "angle_from_the_leaving_atom": 110}, {"atoms": "Ga2–Cl4", "group": "Cl", "length_ang": 2.217, "bond_order": 0.82, "charge": -0.41, "hydrogen_bonds_accepted": 0, "angle_from_the_leaving_atom": 110}, {"atoms": "Ga2–Cl6", "group": "Cl", "length_ang": 2.229, "bond_order": 0.79, "charge": -0.41, "hydrogen_bonds_accepted": 1, "angle_from_the_leaving_atom": 110}]}, {"point": "saddle 3", "what": "Between the two ends of its descents, Ga2–Sb5 breaks.", "unstable_mode_per_cm": "29i", "that_mode_mostly_changes": ["Ga2–Sb5"], "free_energy_at_25_C_kJ_per_mol": {"ωB97M-V": 29.9, "PBE0-D3(BJ)": 48.4, "r²SCAN-D4": 41.1, "LC-ωPBE-D3(BJ)": 28.7, "ωB97M-V in C-PCM": 24.6}, "energy_without_thermal_terms_by_ωB97M-V_kJ_per_mol": -17.9, "centre": "Ga2", "centre's_charge": 0.81, "centre's_neighbours": [{"atoms": "Ga2–Sb5", "group": "SbH₃, which leaves", "length_ang": 3.214, "bond_order": 0.31, "charge": 0.46}, {"atoms": "Ga2–O1", "group": "OH₂", "length_ang": 2.023, "bond_order": 0.38, "charge": -0.69, "hydrogen_bonds_accepted": 0, "angle_from_the_leaving_atom": 173}, {"atoms": "Ga2–Cl3", "group": "Cl", "length_ang": 2.31, "bond_order": 0.68, "charge": -0.49, "hydrogen_bonds_accepted": 0, "angle_from_the_leaving_atom": 85}, {"atoms": "Ga2–Cl4", "group": "Cl", "length_ang": 2.312, "bond_order": 0.68, "charge": -0.49, "hydrogen_bonds_accepted": 0, "angle_from_the_leaving_atom": 83}, {"atoms": "Ga2–Cl6", "group": "Cl", "length_ang": 2.291, "bond_order": 0.72, "charge": -0.47, "hydrogen_bonds_accepted": 0, "angle_from_the_leaving_atom": 91}, {"atoms": "Ga2–O9", "group": "OH₂", "length_ang": 2.127, "bond_order": 0.32, "charge": -0.68, "hydrogen_bonds_accepted": 1, "angle_from_the_leaving_atom": 83}]}, {"point": "the products' complex", "molecules": "GaH₂OCl₃ + SbH₃ + 3 H₂O", "free_energy_at_25_C_kJ_per_mol": {"ωB97M-V": -18.5, "PBE0-D3(BJ)": -7.4, "r²SCAN-D4": -11.0, "LC-ωPBE-D3(BJ)": -26.9, "ωB97M-V in C-PCM": -19.2}, "energy_without_thermal_terms_by_ωB97M-V_kJ_per_mol": -60.1, "centre": "Ga2", "centre's_charge": 0.91, "centre's_neighbours": [{"atoms": "Ga2–Sb5", "group": "SbH₃, which leaves", "length_ang": 4.327, "bond_order": 0, "charge": 0.33}, {"atoms": "Ga2–Cl3", "group": "Cl", "length_ang": 2.2, "bond_order": 0.83, "charge": -0.41, "hydrogen_bonds_accepted": 0}, {"atoms": "Ga2–Cl4", "group": "Cl", "length_ang": 2.203, "bond_order": 0.83, "charge": -0.42, "hydrogen_bonds_accepted": 0}, {"atoms": "Ga2–Cl6", "group": "Cl", "length_ang": 2.203, "bond_order": 0.82, "charge": -0.41, "hydrogen_bonds_accepted": 0}, {"atoms": "Ga2–O8", "group": "OH₂", "length_ang": 1.916, "bond_order": 0.48, "charge": -0.72, "hydrogen_bonds_accepted": 0}]}], "barrier": {"at_25_C_kJ_per_mol": {"ωB97M-V": 70.4, "PBE0-D3(BJ)": 67.0, "r²SCAN-D4": 67.9, "LC-ωPBE-D3(BJ)": 54.8, "ωB97M-V in C-PCM": 82.3}, "range_over_the_methods_kJ_per_mol": 27.5, "that_range_as_percent_of_ωB97M-V's_barrier": 39, "by_ωB97M-V_it_runs": "from intermediate 1 to saddle 2", "its_parts_by_ωB97M-V_kJ_per_mol": {"energy_in_a_vacuum": 105.2, "the_continuum": -23.4, "zero_point_energy": -12.2, "thermal_enthalpy": -1.4, "minus_T_times_entropy": 2.2}, "the_same_rise_by_the_structures'_B3LYP-D4_kJ_per_mol": 66.4}, "rates": [{"celsius": 25, "barrier_by_ωB97M-V_kJ_per_mol": 70.4, "log10_of_the_rate_per_second_with_1_mol_per_L_of_etchant_with_its_parts_together": {"ωB97M-V": 0.5, "PBE0-D3(BJ)": 1.1, "r²SCAN-D4": 0.9, "LC-ωPBE-D3(BJ)": 3.2, "ωB97M-V in C-PCM": -1.6}}, {"celsius": 80, "barrier_by_ωB97M-V_kJ_per_mol": 70.5, "log10_of_the_rate_per_second_with_1_mol_per_L_of_etchant_with_its_parts_together": {"ωB97M-V": 2.4, "PBE0-D3(BJ)": 2.9, "r²SCAN-D4": 2.8, "LC-ωPBE-D3(BJ)": 4.8, "ωB97M-V in C-PCM": 0.7}}], "another_path": {"mechanism": "direct: no adduct of the new group was found to lie on the path", "points": ["the reactants' complex", {"point": "saddle 4", "what": "Between the two ends of its descents, H14 moves from Cl6 to Sb5.", "unstable_mode_per_cm": "658i", "that_mode_mostly_changes": ["Cl6–H14", "Sb5–H14"], "free_energy_at_25_C_kJ_per_mol": {"ωB97M-V": 61.7, "PBE0-D3(BJ)": 45.9, "r²SCAN-D4": 47.9, "LC-ωPBE-D3(BJ)": 44.7, "ωB97M-V in C-PCM": 68.3}, "energy_without_thermal_terms_by_ωB97M-V_kJ_per_mol": 26.2, "centre": "Ga2", "centre's_charge": 0.73, "centre's_neighbours": [{"atoms": "Ga2–Sb5", "group": "SbH₃, which leaves", "length_ang": 2.614, "bond_order": 0.89, "charge": 0.44}, {"atoms": "Ga2–O1", "group": "OH₂", "length_ang": 1.96, "bond_order": 0.44, "charge": -0.73, "hydrogen_bonds_accepted": 0, "angle_from_the_leaving_atom": 106}, {"atoms": "Ga2–Cl3", "group": "Cl", "length_ang": 2.227, "bond_order": 0.82, "charge": -0.43, "hydrogen_bonds_accepted": 0, "angle_from_the_leaving_atom": 116}, {"atoms": "Ga2–Cl4", "group": "Cl", "length_ang": 2.226, "bond_order": 0.82, "charge": -0.43, "hydrogen_bonds_accepted": 0, "angle_from_the_leaving_atom": 118}], "other_changing_bonds": [{"atoms": "Sb5–H14", "length_ang": 1.921, "bond_order": 0.57}, {"atoms": "Cl6–H14", "length_ang": 1.629, "bond_order": 0.4}]}, {"point": "intermediate 3", "what": "an intermediate with the bond whole, and no new group other than water on the metal", "molecules": "GaSbH₉O₃Cl₂⁺ + Cl⁻ + H₂O", "free_energy_at_25_C_kJ_per_mol": {"ωB97M-V": 26.6, "PBE0-D3(BJ)": 41.8, "r²SCAN-D4": 32.0, "LC-ωPBE-D3(BJ)": 21.1, "ωB97M-V in C-PCM": 26.9}, "energy_without_thermal_terms_by_ωB97M-V_kJ_per_mol": -23.9, "centre": "Ga2", "centre's_charge": 0.86, "centre's_neighbours": [{"atoms": "Ga2–Sb5", "group": "SbH₃, which leaves", "length_ang": 2.857, "bond_order": 0.56, "charge": 0.61}, {"atoms": "Ga2–Cl3", "group": "Cl", "length_ang": 2.3, "bond_order": 0.71, "charge": -0.48, "hydrogen_bonds_accepted": 0, "angle_from_the_leaving_atom": 94}, {"atoms": "Ga2–Cl4", "group": "Cl", "length_ang": 2.3, "bond_order": 0.71, "charge": -0.48, "hydrogen_bonds_accepted": 0, "angle_from_the_leaving_atom": 91}, {"atoms": "Ga2–O7", "group": "OH₂", "length_ang": 2.106, "bond_order": 0.33, "charge": -0.69, "hydrogen_bonds_accepted": 0, "angle_from_the_leaving_atom": 87}, {"atoms": "Ga2–O8", "group": "OH₂", "length_ang": 2.025, "bond_order": 0.38, "charge": -0.69, "hydrogen_bonds_accepted": 0, "angle_from_the_leaving_atom": 170}, {"atoms": "Ga2–O9", "group": "OH₂", "length_ang": 2.087, "bond_order": 0.34, "charge": -0.69, "hydrogen_bonds_accepted": 0, "angle_from_the_leaving_atom": 86}], "imaginary_modes_counted_as_real_per_cm": ["25i"]}, {"point": "saddle 5", "what": "Between the two ends of its descents, Ga2–Cl6 forms and Ga2–Sb5 breaks.", "unstable_mode_per_cm": "36i", "that_mode_mostly_changes": ["Ga2–Cl6"], "free_energy_at_25_C_kJ_per_mol": {"ωB97M-V": 50.3, "PBE0-D3(BJ)": 56.3, "r²SCAN-D4": 57.6, "LC-ωPBE-D3(BJ)": 38.0, "ωB97M-V in C-PCM": 58.4}, "energy_without_thermal_terms_by_ωB97M-V_kJ_per_mol": 0.9, "centre": "Ga2", "centre's_charge": 0.71, "centre's_neighbours": [{"atoms": "Ga2–Sb5", "group": "SbH₃, which leaves", "length_ang": 2.681, "bond_order": 0.76, "charge": 0.72}, {"atoms": "Ga2–O1", "group": "OH₂", "length_ang": 1.947, "bond_order": 0.47, "charge": -0.71, "hydrogen_bonds_accepted": 0, "angle_from_the_leaving_atom": 126}, {"atoms": "Ga2–Cl3", "group": "Cl", "length_ang": 2.219, "bond_order": 0.83, "charge": -0.41, "hydrogen_bonds_accepted": 0, "angle_from_the_leaving_atom": 120}, {"atoms": "Ga2–Cl4", "group": "Cl", "length_ang": 2.319, "bond_order": 0.67, "charge": -0.51, "hydrogen_bonds_accepted": 0, "angle_from_the_leaving_atom": 93}, {"atoms": "Ga2–Cl6", "group": "Cl", "length_ang": 2.653, "bond_order": 0.38, "charge": -0.59, "hydrogen_bonds_accepted": 2, "angle_from_the_leaving_atom": 79}]}, "the products' complex"], "barrier_at_25_C_kJ_per_mol": {"ωB97M-V": 73.8, "PBE0-D3(BJ)": 74.6, "r²SCAN-D4": 71.0, "LC-ωPBE-D3(BJ)": 59.4, "ωB97M-V in C-PCM": 84.3}}, "a_third_path": {"mechanism": "binding first: the metal takes a new group, beside its waters or in place of one, and the bond breaks afterwards", "points": ["the reactants' complex", "saddle 4", "intermediate 3", {"point": "saddle 6", "what": "Between the two ends of its descents, Ga2–Cl6 forms.", "unstable_mode_per_cm": "18i", "that_mode_mostly_changes": ["Ga2–Cl6"], "free_energy_at_25_C_kJ_per_mol": {"ωB97M-V": 49.0, "PBE0-D3(BJ)": 54.9, "r²SCAN-D4": 56.1, "LC-ωPBE-D3(BJ)": 36.6, "ωB97M-V in C-PCM": 54.0}, "energy_without_thermal_terms_by_ωB97M-V_kJ_per_mol": 2.8, "centre": "Ga2", "centre's_charge": 0.71, "centre's_neighbours": [{"atoms": "Ga2–Sb5", "group": "SbH₃, which leaves", "length_ang": 2.687, "bond_order": 0.75, "charge": 0.72}, {"atoms": "Ga2–Cl3", "group": "Cl", "length_ang": 2.329, "bond_order": 0.66, "charge": -0.52, "hydrogen_bonds_accepted": 0, "angle_from_the_leaving_atom": 92}, {"atoms": "Ga2–Cl4", "group": "Cl", "length_ang": 2.221, "bond_order": 0.83, "charge": -0.41, "hydrogen_bonds_accepted": 0, "angle_from_the_leaving_atom": 121}, {"atoms": "Ga2–Cl6", "group": "Cl", "length_ang": 2.602, "bond_order": 0.41, "charge": -0.58, "hydrogen_bonds_accepted": 2, "angle_from_the_leaving_atom": 80}, {"atoms": "Ga2–O8", "group": "OH₂", "length_ang": 1.953, "bond_order": 0.46, "charge": -0.71, "hydrogen_bonds_accepted": 0, "angle_from_the_leaving_atom": 125}]}, "intermediate 2", "saddle 3", "the products' complex"], "barrier_at_25_C_kJ_per_mol": {"ωB97M-V": 73.8, "PBE0-D3(BJ)": 73.2, "r²SCAN-D4": 69.5, "LC-ωPBE-D3(BJ)": 59.4, "ωB97M-V in C-PCM": 84.3}}, "net_reaction": {"about": "That bond's reaction with the neutral reagent, between separate molecules in the continuum with no explicit water, each at 1 mol/L but for water, which is pure. Against eight measured equilibria, ωB97M-V's net reactions are 28 kJ/mol (109%) too favourable for the four in which HF replaces a borate's OH, and 6 (47%) off on average for the rest.", "smiles": "Cl + [OH2]->[Ga]([Cl])([Cl])[SbH2] >> [OH2]->[Ga]([Cl])([Cl])[Cl] + [SbH3]", "free_energy_at_25_C_kJ_per_mol": {"ωB97M-V": -48.9, "PBE0-D3(BJ)": -41.2, "r²SCAN-D4": -49.1, "LC-ωPBE-D3(BJ)": -50.4, "CCSD(T)": -45.5, "ωB97M-V in C-PCM": -46.1}, "energy_without_thermal_terms_by_ωB97M-V_kJ_per_mol": -42.6}, "starts_in_the_search": 9752, "doubts": ["Some of these results are doubtful; see the notes after them."], "series": ["GaCl₂(H₂O) bound to an element of group V, in which what changes is the group that leaves", "GaCl₂(H₂O)–SbH₂ with each etchant"], "structures_ang": {"the separate cluster": ["O -0.342 0.599 1.341", "Ga -0.370 -0.819 -0.159", "Cl 0.572 -2.568 0.899", "Cl -2.586 -1.185 -0.148", "Sb 0.808 0.188 -2.275", "H 0.518 1.045 1.445", "H -0.618 0.324 2.235", "H -0.066 1.654 -2.063", "H 2.084 0.763 -1.275"], "the reactants' complex": ["O 0.709 -0.740 -1.349", "Ga -0.875 -1.690 -0.570", "Cl -2.467 -0.066 -0.751", "Cl -1.329 -3.123 -2.242", "Sb -0.318 -2.482 1.868", "Cl 2.893 -0.258 0.725", "O 0.315 1.890 -1.857", "O 0.962 1.998 0.693", "O -1.145 1.275 1.912", "H 1.460 -0.659 -0.690", "H 0.535 0.189 -1.661", "H 0.755 -3.679 1.260", "H -1.636 -3.588 1.823", "H 1.647 1.246 0.761", "H 0.901 2.352 -2.480", "H -0.588 2.168 -2.084", "H 0.113 1.702 1.217", "H 0.703 2.052 -0.282", "H -0.938 0.528 2.501", "H -1.698 0.884 1.205"], "saddle 1": ["O -0.086 1.969 1.549", "Ga -0.077 -0.119 1.057", "Cl -1.627 0.291 -0.563", "Cl -1.233 -0.681 2.927", "Sb 2.521 -0.446 0.836", "Cl -0.125 -2.922 0.307", "O 0.217 -0.333 -3.107", "O -2.420 2.500 2.736", "O 1.038 -2.559 -2.331", "H 0.632 2.193 2.165", "H -0.935 2.263 1.987", "H 2.825 1.250 0.787", "H 2.411 -0.502 -0.875", "H 0.699 -1.620 -2.691", "H -0.375 -0.028 -2.386", "H -0.348 -0.402 -3.895", "H -2.640 1.587 2.992", "H -3.116 2.754 2.108", "H 2.006 -2.498 -2.220", "H 0.634 -2.699 -1.385"], "intermediate 1": ["O 2.747 0.868 -0.321", "Ga -1.420 0.294 -1.693", "Cl -0.037 2.094 -1.393", "Cl 0.023 -1.462 -1.977", "Sb -3.141 0.600 -3.665", "Cl -2.296 -0.068 0.392", "O 0.681 -2.367 1.063", "O 1.792 -0.178 1.826", "O -0.190 1.359 2.386", "H 3.118 0.200 -0.919", "H 2.209 0.223 0.978", "H -4.039 -0.760 -3.114", "H -4.085 1.660 -2.694", "H -0.912 1.019 1.818", "H 1.291 -3.121 1.023", "H 0.429 -2.192 0.132", "H 1.015 0.438 2.093", "H 1.377 -1.074 1.551", "H 1.951 1.209 -0.780", "H -0.514 1.258 3.296"], "saddle 2": ["O -2.389 0.313 0.116", "Ga 2.121 -1.593 0.810", "Cl 1.990 -0.365 2.697", "Cl 3.412 -3.355 1.261", "Sb -0.287 -2.214 -0.034", "Cl 3.210 -0.337 -0.707", "O 0.761 1.944 -0.952", "O -0.416 1.610 1.566", "O -1.527 1.265 -2.290", "H -1.538 -0.929 0.044", "H -2.189 0.672 -0.790", "H -0.752 -3.608 0.793", "H -0.123 -2.816 -1.600", "H -0.637 1.487 -1.914", "H -1.796 0.829 0.714", "H 1.474 1.281 -0.958", "H -0.545 2.371 2.154", "H 0.211 1.025 2.034", "H -1.368 0.528 -2.899", "H 0.387 1.894 -0.044"], "intermediate 2": ["O -2.294 1.365 -0.994", "Ga 2.239 -1.996 -0.532", "Cl 2.388 -0.944 -2.492", "Cl 3.082 -4.036 -0.744", "Sb -0.298 -2.128 0.236", "Cl 3.428 -0.883 0.991", "O 0.406 1.610 -1.506", "O 0.907 1.407 1.182", "O -1.765 1.114 1.702", "H -1.349 -1.128 -0.597", "H -2.205 1.312 -0.010", "H -0.553 -1.762 1.851", "H -0.964 -3.659 0.059", "H -0.781 1.187 1.625", "H -2.765 2.195 -1.162", "H -0.571 1.483 -1.436", "H 1.561 0.702 1.322", "H 0.817 1.477 0.198", "H -2.034 1.876 2.236", "H 0.752 0.807 -1.929"], "saddle 3": ["O 1.257 2.430 -0.312", "Ga 0.015 1.163 0.658", "Cl -1.643 1.181 -0.950", "Cl 1.604 0.523 2.211", "Sb -1.736 -1.144 2.052", "Cl -0.966 2.746 1.993", "O 2.260 1.070 -2.302", "O -1.061 -2.090 -1.409", "O 0.799 -0.476 -0.448", "H 0.832 3.248 -0.619", "H 1.709 2.015 -1.117", "H -1.142 -2.748 2.021", "H -3.319 -1.595 1.583", "H -1.330 -2.757 -0.756", "H -1.822 -1.488 -1.470", "H 1.894 0.266 -1.880", "H -2.086 -1.178 3.726", "H 1.401 -0.993 0.115", "H 0.111 -1.121 -0.801", "H 3.223 0.950 -2.294"], "the products' complex": ["O 1.251 -1.399 1.327", "Ga 2.085 1.050 -1.595", "Cl 0.713 2.088 -2.966", "Cl 3.954 0.452 -2.596", "Sb -1.242 1.714 1.091", "Cl 2.505 2.212 0.229", "O -1.361 -0.903 -1.498", "O 1.221 -0.586 -1.100", "O -1.389 -2.013 1.102", "H 1.338 -0.632 1.915", "H 0.289 -1.644 1.371", "H -2.645 1.380 2.033", "H -1.119 3.292 1.768", "H 0.244 -0.671 -1.329", "H 1.305 -0.889 -0.120", "H -1.827 -0.050 -1.500", "H -0.222 1.069 2.313", "H -1.500 -1.657 0.193", "H -1.943 -1.444 1.659", "H -1.658 -1.369 -2.297"], "saddle 4": ["O -0.983 -0.219 1.569", "Ga -0.829 1.725 1.369", "Cl -0.030 2.346 3.354", "Cl -2.957 2.354 1.188", "Sb 0.750 2.099 -0.681", "Cl 2.779 -0.744 -1.263", "O 1.397 -1.344 1.635", "O -0.115 -1.860 -2.258", "O -2.116 -1.252 -0.516", "H -0.054 -2.817 -2.398", "H -0.073 -0.654 1.618", "H -0.288 2.561 -1.934", "H 1.498 3.589 -0.392", "H 1.916 0.626 -1.082", "H 1.963 -0.944 2.314", "H 1.871 -1.190 0.791", "H 0.778 -1.595 -1.959", "H -1.394 -1.461 -1.164", "H -2.666 -0.583 -0.954", "H -1.447 -0.637 0.763"], "intermediate 3": ["O -2.700 -0.811 1.556", "Ga 0.772 -0.794 -0.331", "Cl 0.806 -2.132 -2.201", "Cl 2.614 -1.633 0.761", "Sb 2.360 1.249 -1.545", "Cl -2.024 2.193 0.868", "O -0.908 0.180 -1.145", "O -0.547 -1.974 0.653", "O 0.524 0.547 1.250", "H -2.594 0.160 1.419", "H -2.792 -0.923 2.516", "H 1.732 2.220 -2.785", "H 2.999 2.480 -0.571", "H -1.386 -1.524 1.005", "H -0.836 -2.742 0.132", "H -0.751 0.560 -2.025", "H 3.793 0.773 -2.313", "H 0.533 0.128 2.128", "H -0.278 1.137 1.226", "H -1.318 0.906 -0.599"], "saddle 5": ["O 1.477 -0.737 -0.377", "Ga 1.010 -0.108 1.405", "Cl 1.510 -1.628 2.942", "Cl 2.891 1.247 1.475", "Sb -0.652 1.913 1.990", "Cl -1.347 -1.247 0.972", "O 0.320 -3.018 -1.035", "O -1.877 0.559 -1.616", "O 0.748 1.004 -2.133", "H 1.244 -0.065 -1.111", "H 1.081 -1.621 -0.650", "H 0.027 3.368 2.503", "H -1.654 2.403 0.731", "H -0.425 -2.870 -0.417", "H 0.777 -3.803 -0.696", "H -1.758 1.578 3.213", "H -2.304 1.366 -1.286", "H -1.781 -0.009 -0.820", "H 0.950 0.764 -3.051", "H -0.236 0.903 -2.040"], "saddle 6": ["O -1.012 -1.499 2.690", "Ga 1.484 -0.997 -0.178", "Cl 1.643 -2.277 -2.118", "Cl 2.994 -2.011 1.096", "Sb 2.074 1.264 -1.505", "Cl 0.975 0.755 1.677", "O -1.603 1.913 0.167", "O -0.314 -1.685 0.145", "O -2.022 -0.354 -1.268", "H -1.946 -1.285 2.841", "H -0.532 -0.659 2.827", "H 0.773 2.311 -1.708", "H 3.213 2.262 -0.772", "H -0.638 -1.634 1.096", "H -1.006 -1.212 -0.436", "H -2.305 2.050 0.821", "H 2.670 1.127 -3.076", "H -1.697 -0.218 -2.172", "H -1.928 0.526 -0.818", "H -0.824 1.625 0.692"]}, "notes_on_the_results": {"doubts": ["For saddle 3: the surface is so flat that the vibrations don't confirm it as a saddle.", "For saddle 6: the surface is so flat that the vibrations don't confirm it as a saddle."]}, "run_times": ["search by a learned potential (OrbMol-v2) plus a model of solvation, 6 runs (11 to 20 atoms): 124 to 1,445 s each on 16 vCPUs (AMD EPYC, Intel Xeon).", "convergence of saddles, with the descents to their ends, by B3LYP-D4 in C-PCM water, in PySCF, 7 runs (20 atoms): 512 to 1,135 s each on 8 vCPUs (AMD EPYC, Intel Xeon).", "relaxation of the lowest candidates by B3LYP-D4 in C-PCM water, in PySCF, 8 runs (20 atoms): 121 to 648 s each on 8 vCPUs (AMD EPYC, Intel Xeon).", "vibrations by B3LYP-D4 in C-PCM water, in PySCF, 12 runs (20 atoms): 525 to 1,050 s each on 16 vCPUs (AMD EPYC, Intel Xeon).", "def2-TZVPD single points in PySCF, in four functionals in SMD water, and in ωB97M-V also in C-PCM and a vacuum, 19 runs (2 to 20 atoms): 9 to 900 s each on 4 vCPUs (AMD EPYC, Intel Xeon).", "search by a learned potential (OrbMol-v2) plus a model of solvation, 4 runs (2 to 9 atoms): 9 to 188 s each on 4 vCPUs (AMD EPYC).", "relaxation of the lowest candidates by B3LYP-D4 in C-PCM water, in PySCF, 5 runs (2 to 11 atoms): 12 to 324 s each on 4 vCPUs (AMD EPYC).", "vibrations by B3LYP-D4 in C-PCM water, in PySCF, 5 runs (2 to 11 atoms): 7 to 282 s each on 4 vCPUs (AMD EPYC)."]}